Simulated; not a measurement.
{"formula": "TlAgSe2", "space_group": "P6_3/mcm", "property": "relaxed structure and ground state", "method": {"name": "r²SCAN", "program": "ABINIT 10.8.3", "in_general": "The crystal is relaxed with density functional theory in ABINIT, a plane-wave PAW code, using r²SCAN, a meta-GGA functional, with spin. DFT starts from a learned potential's guess (PET-MAD or PET-OMat) where that lies near the starting structure, and from the starting structure too where the guess goes far. A few collinear magnetic orders are tried wherever a moment survives, and the relaxation keeps the starting symmetry unless such an order lowers it. All this is at 0 K, for perfectly ordered crystals, without zero-point energy, spin–orbit coupling, a Hubbard U or long-range dispersion forces. ABINIT's PAW files are the JTH set, which was made with PBE."}, "caution": "Some of these results are doubtful; see the notes after them.", "values": {"volume_Å3_per_atom": 28.34, "density_g_per_cm3": 6.89, "formation_energy_eV_per_atom": 0.046, "band_gap_eV": 0.0, "magnetic_order": "none"}, "structure": {"cell": {"a": 10.31, "c": 7.389}, "sites": [["Tl", "2a", 0, 0, 0.25], ["Tl", "4c", "1/3", "2/3", 0.25], ["Ag", "6g", 0.2928, 0, 0.25], ["Se", "12i", 0.203, 0.406, 0]], "relaxed_in": "r²SCAN", "starting_structure": "a measured one from the Crystallography Open Database", "before_relaxation": {"space_group": "P-31m", "cell": {"a": 9.7, "c": 8.25}, "sites": [["Tl", "2e", 0, 0, 0.242], ["Tl", "4h", "1/3", "2/3", 0.242], ["Ag", "6k", 0.35, 0, 0.242], ["Se", "6i", 0.142, 0.858, 0], ["Se", "6j", 0.142, 0.858, 0.5]]}}, "measured": ["The calculation began from the structure of COD 1509541 (Kristallografiya 10 199 1965)."], "notes_on_the_results": {"notes": ["Relaxed TlAgSe₂: space group P6_3/mcm, 24 atoms in the primitive cell, 28.34 Å³ per atom, 6.89 g/cm³", "The crystal began in space group P-31m with 24 atoms in the primitive cell, and ended within 0.03 Å of this higher symmetry.", "Neighbours: Tl1 has 3 Ag at 3.02 Å and 2 Tl at 3.69 Å. Tl2 has 6 Se at 2.97 Å [TlSe₆ trigonal prism]. Ag has 4 Se at 2.59 Å and 1 Tl at 3.02 Å [AgSe₄ square]. Se has 2 Ag at 2.59 Å (134° apart) and 2 Tl at 2.97 Å.", "DFT ends in this structure both from the starting structure and from a learned potential's guess.", "Formation energy: 0.046 eV per atom, from hcp Tl (space group P6_3/mmc), fcc Ag (space group Fm-3m) and trigonal Se (space group P3_121).", "Magnetism: no moments. No lower state came from starting with parallel spins.", "Band gap (r²SCAN): none, so it is a metal. The density of states at the Fermi level, averaged over about 0.1 eV, is 0.61 per eV per atom."], "on_the_method": {"caveats": ["This structure dates from 1965 and is probably wrong: it has flat rings of six Se, and most of its Tl has no bond to Se."]}}, "run_times": {"this_calculation": ["The learned potential PET-MAD, first guess at the structure, which DFT may not use (24 atoms): 13 s on 4 vCPUs (AMD EPYC).", "ABINIT, r²SCAN single point, 4 runs (24 atoms, light settings): from 10 min (12 k-points, spin-polarised) to 20 min (45 k-points, spin-polarised) on 16 vCPUs, summing to 55 min.", "The learned potential PET-OMat, finite-difference Hessian to precondition DFT's relaxation, 4 runs (24 atoms): 10 to 11 s each on 4 vCPUs (AMD EPYC), summing to 42 s.", "ABINIT, r²SCAN relaxation, 4 runs (24 atoms): from 30 min (12 k-points, 4 steps) to 2.4 h (12 k-points, 23 steps) on 16 vCPUs, summing to 5.9 h.", "ABINIT, r²SCAN single point with band energies (24 atoms, 81 k-points, bands at 44 k-points): 17 min on 16 vCPUs (AMD EPYC).", "Together these used 114 vCPU-hours."]}}